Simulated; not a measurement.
{"formula": "LaInAs", "space_group": "P4/nmm", "property": "electric field gradients and quadrupole couplings", "method": {"name": "r²SCAN+rVV10", "program": "dft", "known_error": "In our tests on 74 crystals, 83 quadrupole couplings of various elements lay typically 10% from the measured ones, and within 25% four times in five, though small ones can be far off."}, "notes": ["The gradients are for atoms at rest. Vzz is the tensor's principal value of largest size. A coupling is the size of eQVzz/h, for the isotope's tabulated quadrupole moment Q (Stone, IAEA, INDC(NDS)-0833, 2021).", "Spin–orbit coupling is left out, which can move the gradients at and beside In. In our tests it moved some heavy elements' by next to nothing, and Bi's in Bi₂Se₃ by over half."], "caution": "Some of these results are doubtful; see the notes after them.", "values": {"sites": {"La": {"Vzz_1e21_V_per_m2": 7.76, "asymmetry": 0.0, "isotope": "139La", "quadrupole_coupling_size_MHz": 38.6, "highest_NQR_line_MHz": 8.28}, "In": {"Vzz_1e21_V_per_m2": -6.69, "asymmetry": 0.0, "isotope": "115In", "quadrupole_coupling_size_MHz": 125, "highest_NQR_line_MHz": 20.8}, "As": {"Vzz_1e21_V_per_m2": 12.2, "asymmetry": 0.0, "Vzz_axis": "along c (towards a neighbouring In)", "isotope": "75As", "quadrupole_coupling_size_MHz": 91.8, "highest_NQR_line_MHz": 45.9}}}, "structure": {"origin_choice": 2, "cell": {"a": 4.341, "c": 8.977}, "sites": [["La", "2c", 0.25, 0.25, 0.1749], ["In", "2c", 0.25, 0.25, 0.5428], ["As", "2c", 0.25, 0.25, 0.8399]], "relaxed_in": "r²SCAN+rVV10", "starting_structure": "a calculated one from the Alexandria database"}, "ground_state": {"method": "r²SCAN+rVV10", "program": "dft", "energy_above_hull_meV_per_atom": 54, "magnetic_order": "none"}, "notes_on_the_results": {"notes": ["By Löwdin's projections, As's p orbital along the axis of Vzz holds 1.17 electrons, and the two across it 1.35 each on average. These counts move charge from anions to cations, so they compare only between sites with like neighbours, and to about 0.03 electron. In our tests an imbalance of under 0.2 electron followed the gradient poorly.", "At La and In, a coarser mesh of k-points may change the gradient by up to a quarter, or by 0.04 × 10²¹ V/m² where it is small."]}, "run_times": {"this_property": ["r²SCAN+rVV10 single point with electric field gradients (6 atoms, 2,352 k-points): 9 s on 16 vCPUs (AMD EPYC).", "r²SCAN+rVV10 single point with electric field gradients (6 atoms, 1,152 k-points): 22 s on 4 vCPUs (AMD EPYC).", "r²SCAN+rVV10 single point (6 atoms, 512 k-points): 19 s on 4 vCPUs (AMD EPYC).", "Together these used 5.1 vCPU-minutes."]}}